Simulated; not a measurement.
{"formula": "Ca2PN3", "space_group": "Cmce", "property": "surface energy and band edges", "of": {"face": "(0 0 1)", "termination": "N, with Ca at 0.27 Å beneath it as cut"}, "method": {"name": "r²SCAN on a slab, with HSE06 for the band edges that are marked so", "program": "dft", "known_error": "In our tests on ten faces, ionisation energies were on average 0.4 eV off in HSE06 and 0.8 in r²SCAN, and up to 1.1 and 1.7 too low (MgO), and seven faces' affinities 0.3 and 0.4 eV off on average, and up to 0.9 and 1.2; the surface energy is untested."}, "notes": ["Those differ slightly, which adds to the error of any difference between the runs, and can by itself fail a check.", "The cut breaks 22.5 Ca–N (2.44 to 2.51 Å) and 7.5 Ca–P (2.91 Å) bonds per nm², for the two new faces together.", "The slab is bare and stoichiometric. A learned potential (PET-OMat) chose its cut and starting positions, from which r²SCAN relaxed it, with its middle held. A reconstruction may have been missed.", "The remaining notes are on the crystal's structure and ground state.", "The gap in r²SCAN is typically 20 to 30% too narrow, by our tests."], "values": {"surface_energy_J_per_m2": 1.27, "ionisation_energy_eV": 4.28, "electron_affinity_eV": 1.19, "ionisation_energy_hse06_eV": 4.75, "electron_affinity_hse06_eV": 0.85, "gap_at_face_eV": 3.09, "tensile_surface_stress_averaged_over_directions_N_per_m": 1.7, "outer_atoms_move_out_from_slab_middle_A": {"N": -0.02}}, "structure": {"cell": {"a": 5.188, "b": 10.301, "c": 11.251}, "sites": [["Ca", "8f", 0, 0.0524, 0.1424], ["Ca", "8f", 0, 0.1377, 0.5741], ["P", "8f", 0, 0.2445, 0.3349], ["N", "8e", 0.25, 0.2887, 0.25], ["N", "8f", 0, 0.0888, 0.3597], ["N", "8f", 0, 0.1603, 0.9496]], "relaxed_in": "r²SCAN", "starting_structure": "a calculated one from the Materials Project", "slab": {"atoms": 48, "thickness_A": 22.5, "surface_cell": {"a": 5.19, "b": 5.77, "gamma": 63.3}}}, "ground_state": {"method": "r²SCAN", "program": "dft", "energy_above_hull_meV_per_atom": 0, "magnetic_order": "none"}, "run_times": {"this_property": ["The learned potential PET-OMat, first guess at the structure, which DFT may not use (24 atoms): 8 s on 4 vCPUs (Intel Xeon).", "The learned potential PET-OMat, screening and relaxations of candidate slabs, 3 runs (at most 128 atoms): from 46 s (1 face) to 6.9 min (14 faces) on 16 vCPUs (Intel Xeon), summing to 8.9 min.", "r²SCAN relaxation in a fixed cell (48 atoms, 8 k-points, cell with vacuum, 6 steps): 67 s on 4 vCPUs (Intel Xeon 6975P-C).", "r²SCAN relaxation in a fixed cell, 5 runs (cell with vacuum): from 9 s (24 atoms, 16 k-points, 5 steps) to 95 s (120 atoms, 8 k-points, 6 steps) on 16 vCPUs (AMD EPYC), summing to 3.6 min.", "r²SCAN single point, 7 runs: from 7 s (24 atoms, 48 k-points) to 42 s (48 atoms, 8 k-points, cell with vacuum) on 4 vCPUs, summing to 2.2 min.", "r²SCAN single point, 5 runs (cell with vacuum): from 9 s (72 atoms, 3 k-points) to 68 s (120 atoms, 8 k-points) on 16 vCPUs (AMD EPYC), summing to 2.4 min.", "r²SCAN single point with band energies, 3 runs (cell with vacuum): from 37 s (48 atoms, 16 k-points, bands at 24 k-points) to 2.5 min (120 atoms, 8 k-points, bands at 18 k-points) on 16 vCPUs (AMD EPYC), summing to 4.2 min.", "r²SCAN single point with band energies (24 atoms, 24 k-points, bands at 1 k-point): 8 s on 4 vCPUs (AMD EPYC).", "HSE06 single point (24 atoms, 24 k-points): 17 s on 16 vCPUs (AMD EPYC).", "HSE06 single point, 3 runs (cell with vacuum): from 84 s (24 atoms, 9 k-points) to 29 min (72 atoms, 3 k-points) on 16 vCPUs (AMD EPYC), summing to 39 min.", "Together these used 16 vCPU-hours.", "These runs were for 3 cuts of its faces together."]}}